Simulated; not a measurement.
{"formula": "Cs3PuS3", "space_group": "P-1", "property": "refractive index and optical absorption", "method": {"name": "r²SCAN+rVV10 by independent particles, moved to HSE06's gap, without excitons, local fields, phonons or spin–orbit coupling", "program": "dft", "known_error": "We have no test on magnets, and in our tests on 54 other crystals with direct gaps over 1.2 eV, it missed the refractive index measured below the gap by 3% on average."}, "notes": ["Spin–orbit coupling, which is left out, splits a partly filled f shell, and may change the gap and this spectrum markedly.", "The onsets share the error of HSE06's gap. We have no test on such magnets, and in our tests on four magnetic dioxides of actinides HSE06 missed the measured gap by 0.3 eV on average.", "The remaining notes are on the crystal's structure and ground state.", "A partly filled 5f shell has several states in r²SCAN, and a calculation can end in one that is up to 0.1 eV per atom above the lowest, with another gap and another ranking of the magnetic orders. An order of the 5f electrons can distort a crystal far more here than it really does: in our tests it strained a cubic one by 3.5%.", "r²SCAN puts the filled 5f levels of plutonium too high and the empty ones too low, so the real gap may be much wider than r²SCAN's.", "With spin–orbit coupling a gap in r²SCAN+rVV10 is usually too narrow, so it needn't be nearer the real one than the gap without.", "r²SCAN+rVV10 can choose the wrong magnetic order, or give one to a crystal that really has none."], "caution": "Some of these results are doubtful; see the notes after them.", "structure": {"cell": {"a": 8.484, "b": 8.5, "c": 8.668, "alpha": 95.54, "beta": 112.82, "gamma": 96.18}, "sites": [["Cs", "2i", 0.1343, 0.3636, 0.1188], ["Cs", "2i", 0.2388, 0.9956, 0.7409], ["Cs", "2i", 0.3187, 0.5033, 0.6737], ["Pu", "2i", 0.3228, 0.8615, 0.3124], ["S", "2i", 0.0485, 0.7212, 0.338], ["S", "2i", 0.3411, 0.7269, 0.0381], ["S", "2i", 0.4031, 0.1833, 0.4169]], "relaxed_in": "r²SCAN+rVV10", "starting_structure": "a calculated one from the Alexandria database"}, "values": {"refractive_index_at_long_wavelengths": 1.85, "electronic_permittivity": 3.44, "refractive_index_at_589_nm": 1.92, "refractive_index_at_589_nm_by_polarisation": {"at 25° from b": 1.86, "at 32° from c": 1.9, "at 59° from a": 2.0}, "birefringence_at_long_wavelengths": 0.098, "birefringence_at_589_nm": 0.139, "abbe_number": null, "onset_of_direct_absorption_at_1_per_μm_eV": 2.64, "onset_above_band_gap_eV": 0.08, "onset_of_direct_absorption_at_10_per_μm_eV": 4.31, "direct_absorption_at_589_nm_per_μm": 0, "efficiency_of_an_ideal_solar_cell_0.5_μm_thick_by_direct_absorption_percent": 7.7}, "ground_state": {"method": "r²SCAN+rVV10", "program": "dft", "energy_above_hull_meV_per_atom": 99, "magnetic_order": "antiferromagnetic", "kind_of_order_is_decided_in_this_method": false}, "notes_on_the_results": {"notes": ["Every transition is moved up by 1.83 eV, which makes the least direct gap 2.58 eV, as in HSE06. That is also its band gap, to within 0.02 eV.", "The transition across r²SCAN+rVV10's least direct gap is forbidden or nearly so: its Kane energy 2|p|²/m is under 0.01 eV. No transition at that point up to 3.0 eV higher has a mean Kane energy of 1 eV.", "Some polarisation reaches 1 per μm at 2.60 eV, and at 3.95 eV all of them do, a spread of 1.35 eV. The first polarisation lies at 13° from b and the last at 23° from a, 81° apart. In between, the strongest absorption falls back to 0.26 per μm, at 3.37 eV.", "Up to 10 eV, the mean ε₂, smoothed by 0.1 eV, has peaks of 0.44 at 2.8 eV, 0.55 at 3.1 eV, 1.2 at 4.5 eV and 4.1 at 7.2 eV.", "The mean index rises by 0.1004 from 656 to 486 nm, for an Abbe number of 9.2, which doesn't count, since the crystal absorbs at or near those wavelengths.", "Sunlight (AM1.5G) offers 5.5 mA/cm² above the band gap of 2.56 eV, of which a film 500 nm thick on a mirror, with no reflection at its front, absorbs 3.7. With only the radiative loss of a perfect absorber with that gap, a film's efficiency would be 7.7%. That is as uncertain as the absorption near the edge.", "The shift exceeds the gap that it corrects, so the strength of the absorption near the edge is uncertain. Where that absorption is strong, the index is uncertain too, even at long wavelengths. In a magnet one shift for all transitions is crude, and those within an ion's own shell, which colour many such crystals, are missing. With Pu, spin–orbit coupling could lower the edge by anything from almost nothing to about 1.2 eV, and no value from this spectrum is corrected for that. If p, d or f levels of Pu form a band edge, spin–orbit coupling mixes them, which can brighten a weak or forbidden transition, though not one that parity forbids, and can shrink the spread between polarisations. r²SCAN+rVV10 misplaces the f levels of Pu, so the transitions from or to them are unreliable.", "The remaining notes are on the crystal's structure and ground state.", "The crystal's relaxation began in space group C2/m with 14 atoms in the primitive cell, and didn't keep that symmetry.", "The ground state's moments on plutonium are the spins alone, without the orbital moments that spin–orbit coupling brings. The real moments on plutonium, and their order, may be quite different, or they may vanish.", "The magnetic order is undecided, since the lowest states are too close to rank with confidence."]}, "run_times": {"this_property": ["HSE06 single point with band energies, 2 runs (28 atoms, 4 k-points, bands at 6 k-points, spin-polarised): 35 to 43 min each on 32 vCPUs (Intel Xeon).", "PBEsol+U single point, 2 runs (28 atoms, 4 k-points, spin-polarised): 30 s to 6.8 min each on 4 vCPUs (Intel Xeon).", "PBEsol+U search for the lowest filling of the orbitals (28 atoms, 4 k-points, spin-polarised, light settings): 11 min on 4 vCPUs (Intel Xeon).", "r²SCAN+rVV10 single point with independent-particle optics, 2 runs (28 atoms, 40 k-points, spin-polarised): 9.7 min (1 k-point for the optics, 97 empty bands) and 2.1 h (236 empty bands, k·p interpolation between the k-points) on 16 vCPUs (Intel Xeon).", "Together these used 78 vCPU-hours."]}}